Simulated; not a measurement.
{"property": "adsorption energy", "adsorbate": "AlCl3", "adsorbate_name": "aluminium trichloride", "adsorbate_formula": "AlCl3", "surface": "a free monolayer of MoS₂", "series": ["Adsorption of the methylaluminium chlorides on a free monolayer of MoS₂, changing the number of Cl", "Adsorption of compounds of Al on a free monolayer of MoS₂, changing the ligands", "Adsorption of the compounds MCl3 on a free monolayer of MoS₂, changing the central atom M", "Adsorption of AlCl3 on layered materials, changing the material"], "definition": "The energy of the slab with one adsorbate, less those of the relaxed clean slab and the free adsorbate, so that a negative one means binding. It has no zero-point, thermal or spin–orbit term.", "method": "Plane-wave PAW DFT, with a dipole correction and Gaussian smearing of 0.01 eV, extrapolated to none. r²SCAN+rVV10 relaxed the slabs at a cutoff of 570 eV with a shifted 2×2 mesh. rev-vdW-DF2, RPBE-D3, HSE06-D3 and ωB97M-V are self-consistent single points on those structures, at 510 eV (570 for ωB97M-V). D3 is the dftd3 library's, with zero damping for RPBE and Becke–Johnson damping for HSE06. The free adsorbate is in a box, at Γ. The DFT code's cutoffs are the middle of a smooth edge, and its single points have its search for lower electronic states. The slab's runs have no spin, and that with the adsorbate was tested for a magnetic state.", "slab": "The sheet has the bulk crystal's lattice, and one atom is held so that it can't drift. Its cell has 32 S and 16 Mo, and one adsorbate on one side, which is 0.72 per nm².", "search": "The learned potential PET-MAD with D3 and another learned potential proposed poses from 208 starts and 60 further moves. DFT took a few steps in 7 trials, and went on to relax 3. The search was for the whole molecule, and didn't look for its reactions, whose products may lie much lower. Starts were put in contact, so a barrier may lie between the gas and a structure here.", "known_errors": "Against 9 measured energies of hydrocarbons, N₂ and CO on graphite or graphene, r²SCAN+rVV10 passed our check. It missed them by 0.01 eV on average (3% of their mean), and changes between like cases by 0.02 eV (7%). The other methods' errors in the energies were 6% in rev-vdW-DF2 and 6% in RPBE-D3. None of those adsorbates had Al or Cl, so this case counts as unchecked. In 76 adsorptions of molecules on silicon and, less often, its oxide and nitride, mostly weak ones, the mean differences from our values corrected to CCSD(T) were 8% (0.05 eV) for r²SCAN+rVV10, 10% for rev-vdW-DF2, 12% for ωB97M-V, 15% for RPBE-D3 and 17% for HSE06-D3. In 70 random cases, two searches that were at least as thorough as this one differed by over 0.05 eV in five (by up to 1.2 eV, or about 50%), and in a sixth only one of them found a minimum with the molecule whole. So a lower structure is missed in a few per cent or more. In 25 cases, 1.3 to 2 times the area moved the energy by 0.02 eV on average (1%), and 0.19 at most. In 27 cases on nine crystalline faces, a slab half as thick again moved it by 0.01 eV on average (1%) and 0.08 at most, but on rutile TiO₂(110) the thickness moved it by up to 0.3 eV (12%).", "notes": ["The energies count from a single molecule, but its vapour can be largely dimers or larger clusters, from which it would bind less strongly."], "adsorption_energy_eV": {"r²SCAN+rVV10": -0.75, "rev-vdW-DF2": -0.71, "RPBE-D3": -0.81, "HSE06-D3": -1.09, "ωB97M-V": -0.8}, "agreement": "The 5 functionals agree on the sign. They span 0.38 eV, or 51% of r²SCAN+rVV10's value.", "the_same_from_half_of_Al2Cl6_eV": {"r²SCAN+rVV10": -0.03, "rev-vdW-DF2": -0.08, "RPBE-D3": -0.24, "HSE06-D3": -0.38, "ωB97M-V": -0.11}, "log10_of_the_desorption_rate_per_s": {"about": "Only an estimate, which takes the binding energy for the barrier. Its prefactor of 1e16 per second is assumed, and could be off by two or three powers of ten. Each 0.1 eV of error in the energy is about another, and r²SCAN+rVV10 mostly binds too strongly, so the true rate is probably higher, and may lie outside the range. A reaction may come first.", "150 °C": {"r²SCAN+rVV10": 7, "range_over_the_functionals": [3, 8]}, "300 °C": {"r²SCAN+rVV10": 9, "range_over_the_functionals": [6, 10]}}, "in_r²SCAN+rVV10": {"geometry": {"about": "A bond here is a distance within 0.4 Å of the sum of two covalent radii, or 0.3 Å with H.", "binding": "Its Al is bonded to 1 S of the surface.", "bonds_to_the_surface": {"adsorbate Al (which had bonds to 3 Cl) to surface S (which had bonds to 3 Mo)": {"ang": [2.52], "bond_index_ICOBI": [0.41]}}, "height_of_its_lowest_Al_over_the_outermost_S_ang": 2.55, "its_most_changed_bonds_free_and_adsorbed_ang": {"Al–Cl": [[2.066, 2.097], [2.066, 2.097], [2.066, 2.097]]}, "angles_free_and_adsorbed_deg": {"at its bonded Al": [[120.0, 120.0, 120.0], [116.1, 116.1, 116.1]]}, "largest_move_in_the_slab_but_for_H_ang": {"S": 0.05}, "shortest_distance_to_its_periodic_images_ang": 9.13}, "parts_of_the_energy_eV": {"straining_the_slab": 0.03, "straining_the_adsorbate": 0.3, "joining_the_two_in_those_shapes": -1.08}, "rVV10's_term_within_the_whole_eV": -0.36, "bader_charges_e": {"net_on_the_adsorbate's_atoms": 0.02, "at_its_closest_bonds_before_and_after": {"adsorbate Al (which had bonds to 3 Cl)": [2.44, 2.45], "surface S (which had bonds to 3 Mo)": [-0.66, -0.9]}}, "dipole_of_the_free_adsorbate_debye": 0.0, "shift_of_the_vacuum_level_on_adsorption_eV": 0.67, "vibrations": {"about": "Harmonic and unscaled. The slab is fixed but for atoms bonded to the adsorbate (unless 6.5 or more times as heavy as their partner), so some modes are partly the slab's. The zero-point change is with all of it fixed. The adsorbed list has only modes with over 12% of their kinetic energy on the adsorbate. Modes against the surface are rough, and those under 100 cm⁻¹ aren't listed.", "free_per_cm": [626, 624, 385, 200, 146, 145], "adsorbed_per_cm": [568, 568, 382, 375, 207, 148, 148], "change_of_zero_point_energy_on_adsorption_eV": 0.02}, "other_relaxed_structures": [{"binding": "No atom of it is within bonding distance of the surface, and it has no ordinary hydrogen bond.", "energy_from_the_same_zero_eV": -0.46}], "structure": {"about": "In Å, from the slab's nearest atom, with z along the outward normal.", "cell_ang": [[12.693, 0.0, 0.0], [-6.346, 10.992, 0.0], [0.0, 0.0, 24.0]], "adsorbate": ["Al 0.00 0.00 2.52", "Cl 1.78 -1.03 2.94", "Cl -1.78 -1.02 2.94", "Cl 0.01 2.06 2.94"], "nearest_atoms_of_the_slab": ["S 0.00 0.00 0.00", "S 1.60 2.77 -0.03", "S 1.60 -2.77 -0.03", "S 3.20 0.01 -0.03", "S -3.20 0.00 -0.03", "S -1.60 2.77 -0.03", "S -1.60 -2.77 -0.03", "Mo 1.60 0.93 -1.56", "Mo 0.00 -1.85 -1.56", "Mo -1.60 0.93 -1.56"]}}, "orbital_levels_from_the_vacuum_eV": {"about": "A thin slab's edges differ from a thick crystal's, and may be those of either face. An empty level within 1.2 eV of the vacuum is left out.", "r²SCAN+rVV10": {"clean_slab_over_the_whole_zone": {"highest_filled": -6.16, "lowest_empty": -4.4}, "free_adsorbate": {"highest_filled": -8.32, "lowest_empty": -1.8}, "clean_slab_on_the_mesh": {"highest_filled": -6.19, "lowest_empty": -4.34}, "with_the_adsorbate_on_the_mesh": {"highest_filled": -6.83, "lowest_empty": -5.02, "shares_of_those_on_the_adsorbate": [0.02, 0.0]}}, "HSE06": {"clean_slab_over_the_whole_zone": {"highest_filled": -6.38, "lowest_empty": -4.23}, "free_adsorbate": {"highest_filled": -9.01, "lowest_empty": -1.85}, "clean_slab_on_the_mesh": {"highest_filled": -6.44, "lowest_empty": -4.16}, "with_the_adsorbate_on_the_mesh": {"highest_filled": -7.13, "lowest_empty": -4.88, "shares_of_those_on_the_adsorbate": [0.02, 0.0]}}}, "runs_below": "They are those on the slab with its adsorbate, and any that ran out of memory. The references' had like inputs, and are left out with their warnings. The first steps were stopped after six on purpose, which the DFT code can call a failure.", "run_times": ["relaxations with a learned potential, and not DFT, 2 runs (52 atoms): 1 to 14 s each on one shared H100.", "anneals by molecular dynamics, and relaxations with a learned potential, and not DFT (52 atoms): 22 s on one shared H100.", "search for poses with the learned potential PET-MAD-S 1.6.0 and D3 (52 atoms): 245 s on 16 vCPUs (Intel Xeon).", "r²SCAN+rVV10 first steps from several poses in the DFT code, 2 runs (52 atoms): 224 to 275 s each on 8 vCPUs (AMD EPYC).", "r²SCAN+rVV10 relaxation (52 atoms): 63 s on 8 vCPUs (AMD EPYC).", "r²SCAN+rVV10 forces at displaced structures, for vibrations, in the DFT code (52 atoms): 881 s on 8 vCPUs (AMD EPYC).", "r²SCAN+rVV10 single point, 3 runs (52 atoms): 351 to 420 s each on 8 vCPUs (AMD EPYC).", "rev-vdW-DF2 and RPBE single points (52 atoms): 33 s on 8 vCPUs (AMD EPYC).", "HSE06 single point (52 atoms): 18 s on one H200.", "ωB97M-V single point (52 atoms): 37 s on one H200."]}